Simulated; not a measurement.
{"formula": "Ir5Sn7", "space_group": "I4mm", "property": "pair of antisites", "of": {"defect": "Ir and Sn on each other's sites", "charge": 0}, "method": {"name": "r²SCAN supercell, relaxed in a fixed cell", "program": "dft", "known_error": "It wasn't checked against measurement; in seven tests a larger cell changed it by up to 0.34 eV, and may change it by more where the two atoms aren't neighbours or leave their sites."}, "notes": ["Two nearby atoms of unlike elements, from among Ir and Sn, were exchanged in a supercell of 48 atoms that repeats every 10.8 Å, and all atoms were relaxed in the fixed cell.", "An element's sites are numbered in the order in which the structure lists them.", "The values leave out spin–orbit coupling."], "values": {"energy_to_exchange_two_nearby_atoms_eV": 3.11}, "structure": {"cell": {"a": 8.577, "c": 6.503}, "sites": [["Ir", "2a", 0, 0, 0], ["Ir", "8d", 0.2448, 0, 0.3243], ["Sn", "2a", 0, 0, 0.5998], ["Sn", "4b", 0, 0.5, 0.085], ["Sn", "8c", 0.2149, 0.2149, 0.9937]], "relaxed_in": "r²SCAN", "starting_structure": "a calculated one from the Materials Project"}, "ground_state": {"method": "r²SCAN", "program": "dft", "energy_above_hull_meV_per_atom": 3, "magnetic_order": "none"}, "notes_on_the_results": {"notes": ["The cheapest pair that stays exchanged is Ir2–Sn3 (2.70 Å), whose exchange takes 3.11 eV.", "The mean distance to the atoms that were nearest to each site goes from 2.82 to 2.88 Å with Sn on Ir2's site (4 Ir and 6 Sn, which end at 2.58 to 3.12 Å) and from 2.74 to 2.80 Å with Ir on Sn3's site (4 Ir and 1 Sn, which end at 2.58 to 2.99 Å). The distances that shorten by 0.4 Å or more, to under 3.6 Å, are 1 Ir–Sn from 3.36 to 2.66 Å and 1 Ir–Sn from 3.53 to 3.10 Å. One Ir atom moves by 0.7 Å.", "A learned potential (PET-OMat) gave DFT its first guesses, and found no other low minimum by pushing the atoms around this pair, leaving aside any in which it goes back. Also relaxed: Ir1–Sn3 (2.61 Å), 0.18 eV higher; Ir2–Sn2 (2.77 Å), 0.29 eV higher; Ir2–Sn3 (2.84 Å), 0.30 eV higher; Ir2–Sn2 (2.69 Å), 0.34 eV higher; Ir2–Sn1 (5.16 Å), 1.76 eV higher; Ir2–Sn1 (5.03 Å), 1.91 eV higher. Ir2–Sn1 (2.76 Å) doesn't count, since on relaxing one of the two atoms goes back to its own site. Further pairs were relaxed only with that potential, which puts Ir1–Sn2 (4.32 Å) and Ir1–Sn1 (2.60 Å) higher, though it can misrank them."]}, "run_times": {"this_property": ["The learned potential PET-OMat, relaxations of a supercell with an antisite pair, 2 runs (48 atoms): 28 s (8 defect positions) and 34 s (2 defect positions) on 16 vCPUs (AMD EPYC).", "r²SCAN relaxation in a fixed cell, 10 runs (48 atoms, 16 k-points): from 39 s (5 steps) to 1.9 min (18 steps) on 16 vCPUs, summing to 10 min.", "r²SCAN single point, 20 runs: from 18 s (12 atoms, 768 k-points) to 6.2 min (48 atoms, 192 k-points) on 16 vCPUs (AMD EPYC), summing to 33 min.", "r²SCAN single point (12 atoms, 4×4×4 k-mesh): 12 s on 4 vCPUs (AMD EPYC).", "Together these used 12 vCPU-hours.", "Its runs, timed or not, include those on the perfect crystal."]}}